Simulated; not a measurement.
{"formula": "Cu2FeSnS4", "space_group": "I-42m", "property": "Bader charges", "method": {"name": "r²SCAN, with Bader's analysis of the density", "program": "our DFT code", "known_error": "In our tests on over 100 crystals, our DFT code's and VASP's mean charges of an element differed by 0.01 e in the median, and by about 0.3 e at most, in perchlorates, where our DFT code's match a calculation with all the electrons."}, "notes": ["A Bader charge is not an oxidation state: in a salt it's usually smaller, and in an alloy it also counts how the atoms share the space.", "Our own script averages the atoms' charges, and gives any maximum of the density on a bond between two like atoms of a non-metal or metalloid to those atoms.", "The values leave out spin–orbit coupling.", "The remaining notes are on the crystal's structure and ground state.", "r²SCAN can choose the wrong magnetic order, or give one to a crystal that really has none."], "caution": "The crystal's structure or ground state is in some doubt; see the notes after the results.", "structure": {"cell": {"a": 5.447, "c": 10.626}, "sites": [["Cu", "4d", 0, 0.5, 0.25], ["Fe", "2a", 0, 0, 0], ["Sn", "2b", 0, 0, 0.5], ["S", "8i", 0.2391, 0.2391, 0.1321]], "relaxed_in": "r²SCAN", "starting_structure": "a measured one from the Crystallography Open Database"}, "values": {"mean_charges_e": {"Cu": 0.55, "Fe": 1.05, "Sn": 1.48, "S": -0.91}, "mean_basin_volumes_Å3": {"Cu": 13.8, "Fe": 13.1, "Sn": 18.9, "S": 24.5}}, "ground_state": {"method": "r²SCAN", "program": "our DFT code", "energy_above_hull_meV_per_atom": 21, "magnetic_order": "antiferromagnetic"}, "notes_on_the_results": {"notes": ["The remaining notes are on the crystal's structure and ground state.", "Without a U, the gap in r²SCAN of a compound with moments on an open d shell can be several times too narrow."]}, "run_times": {"this_property": ["Our DFT code, r²SCAN single point with Bader charges (16 atoms, 128 k-points, spin-polarised): 16 s on 16 vCPUs (AMD EPYC)."]}}